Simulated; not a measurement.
{"material": "amorphous Si₃N₄", "defect": "Ag in place of Si", "method": "These results are calculated by density functional theory, in the hybrid HSE06 unless a key names another functional. The film is modelled by 6 periodic cells, with no surface, which were chosen from 32 for a low energy, a wide gap and few dangling bonds. First learned NEP potentials quenched them from the melt at about 20 K/ps and a chosen density, with springs against gas molecules, and the learned PET-MAD-S 1.6 annealed those. r²SCAN then aged each by keeping whichever of over 100 local disturbances lowered it, and r²SCAN+rVV10 relaxed it to zero stress. Plain r²SCAN then relaxed its atoms once more. Each site is a random Si atom of a cell. The film only relaxes about the defect, and isn't melted or annealed with it, so an impurity that was there during growth may be bonded otherwise. Our plane-wave PAW DFT code relaxed each charge at fixed volume and spin, first in r²SCAN (500 eV) from distorted starts and from the neighbouring charges' structures, and then in HSE06 (450 eV) from the best of those, at Γ. Spin–orbit coupling and zero-point motion are left out. Charged cells have Kumagai and Oba's correction, and vertical levels that of Gake et al., both in our own code, with the film's dielectric constants from perturbation theory in r²SCAN, at Γ in one to three of its cells.", "known_error": "In our tests, mostly on vacancies, H and main-group guests in oxides and nitrides, a site's thermodynamic level in HSE06 moved by 0.05 eV in VASP at the same structures (root mean square), by 0.2 in a cell four times as large, and by 0.2 with 60% more starts, which moved a mean of six sites by 0.1. Most hardly moved, and a few by 1 eV or more. Those starts moved HSE06's vertical levels by 0.4 eV, and formation energies in both HSE06 and r²SCAN by 0.2, apart from two sites in Si₃N₄. Where we compared them, HSE06's gaps of such cells lay from about 1.5 eV under measured ones (SiO₂ and AlN) to about 1 over (Nb₂O₅), so whether a level near an edge is in a real film's gap isn't settled.", "check_against_measurements": "We found no measured level of an identified defect in an amorphous nitride. In HSE06, eleven vertical levels in amorphous oxides were 0.9 eV from measured absorption, photoemission and detrapping energies (root mean square), which misses our bar of 0.6, though an absorption also has the attraction that these leave out. The error in a change was 1.2 eV, against 2.1 for predicting none. HSE06's thermodynamic levels in two silicate glasses failed against redox potentials in melts: under 80% of pairs were in order, and changes were worse than predicting none. A melt compensates each charge and these cells don't, and the errors follow the defect's charge, by about 1 eV for each unit.", "definitions": "A level is the Fermi level at which two relaxed charges are equal in energy, whatever barrier lies between them. A vertical level keeps the atoms of its first charge, and has no attraction between electron and hole. Each method's edges are its own highest filled and lowest empty levels of the same cell with nothing added. They can be tail states, and they and the film's own traps can lie on the miscoordinated atoms that a fast quench leaves. U is the level at which a charge gains an electron less that at which it loses one. It is given only at sites where every carrier is on or beside the defect, and the spin on the Ag changes in both steps with no bond between anions made or broken, so its mean needn't be the difference of the mean levels. A carrier counts as spread if under about half of it lies in a sphere of 15 atoms' volume. So small a cell can't hold a shallow, hydrogen-like state. A state with no unpaired electron is spin-restricted. Each method has its own state of each charge, which is the lowest that it found, except that one with a spread carrier has to be 0.7 eV lower to count, and one with a carrier trapped elsewhere 0.5 eV. Charges that weren't tried can be lower, as the film itself can trap further carriers. A bond is any contact within 0.45 Å of the covalent radii's sum that no third atom bridges at over 80°. Formation energies have the Fermi level at the method's own valence edge, and exchange atoms with fcc Ag and Si. They leave out what the glass itself gained, where undoing the defect shows a gain. If the Ag held all the change, its formal valence would be the charge plus 4. An atom's spin or share is that in its Voronoi cell.", "charges_tried": ["0", "−1", "−2", "−3"], "site": "2 of 6", "place_angstrom": [4.62, 8.1, 0.63], "bonds_of_the_Si_that_was_there_in_r2scan": "N at 1.75, N at 1.76, N at 1.78, N at 1.80 Å", "the_host_cells_atoms_by_number_of_bonds_in_r2scan": {"N": {"2": 1, "3": 60, "4": 3}, "Si": {"4": 46, "5": 2}}, "structure_before_relaxing_made_from_the_r2scan_host": {"lattice_angstrom": [[10.619, -0.158, -0.106], [-0.158, 10.69, -0.141], [-0.106, -0.141, 10.479]], "positions_angstrom": {"N1": [0.55, 4.46, 7.62], "N2": [4.6, 6.64, 1.6], "N3": [0.06, 0.04, 9.48], "N4": [8.17, 7.61, 5.54], "N5": [5.01, 1.41, 7.91], "N6": [9.99, 6.92, 7.73], "N7": [3.79, 0.19, 2.84], "N8": [1.54, 6.43, 2.78], "N9": [5.34, 2.45, 2.53], "N10": [9.63, 4.79, 9.61], "N11": [8.57, 9.39, 0.23], "N12": [2.85, 2.61, 3.83], "N13": [8.96, 4.4, 1.33], "N14": [6.06, 8.9, 1.23], "N15": [9.39, 5.34, 3.94], "N16": [0.97, 1.73, 7.36], "N17": [8.9, 1.53, 7.37], "N18": [7.3, 2.91, 9.3], "N19": [1.65, 4.62, 5.12], "N20": [2.07, 8.1, 8.61], "N21": [0.48, 9.07, 1.73], "N22": [0.34, 3.34, 2.8], "N23": [2.88, 5.61, 7.9], "N24": [4.03, 3.67, 6.18], "N25": [1.42, 6.94, 6.08], "N26": [4.28, 9.87, 5.14], "N27": [3.47, 9.45, 0.34], "N28": [5.15, 1.53, 4.97], "N29": [1.36, 10.52, 4.1], "N30": [-0.05, 8.21, 4.43], "N31": [8.09, 2.64, 3.16], "N32": [10.11, 2.69, 4.92], "N33": [9.4, 1.93, 0.3], "N34": [3.03, 3.09, 8.62], "N35": [6.72, 2.96, 6.47], "N36": [8.3, 8.12, 2.8], "N37": [1.63, 1.11, 1.49], "N38": [6.93, 7.29, 7.66], "N39": [3.98, 5.3, 3.74], "N40": [2.85, 8.22, 4.15], "N41": [4.43, 7.19, 9.51], "N42": [4.89, 9.41, 8.45], "N43": [5.58, 4.73, 8.1], "N44": [5.77, 7.71, 4.06], "N45": [2.2, 6.57, 0.4], "N46": [4.1, 1.62, 0.25], "N47": [9.72, 0.06, 5.54], "N48": [6.36, 5.55, 5.37], "N49": [7.35, 0.08, 9.34], "N50": [6.81, -0.2, 6.52], "N51": [6.74, 5.3, 2.7], "N52": [0.83, 9.57, 6.78], "N53": [9.88, 0.44, 2.74], "N54": [7.0, 0.95, 1.13], "N55": [2.98, 3.95, 1.55], "N56": [4.83, 7.48, 6.45], "N57": [7.17, 5.92, -0.07], "N58": [9.87, 6.99, 0.83], "N59": [8.34, 4.55, 7.32], "N60": [5.41, 4.22, 0.36], "N61": [8.78, 9.35, 7.65], "N62": [2.68, 0.18, 8.81], "N63": [6.59, 10.54, 3.47], "N64": [0.72, 2.88, 10.04], "Si65": [0.19, 9.79, 5.16], "Si66": [0.58, 10.62, 2.52], "Si67": [3.36, 0.32, 1.18], "Si68": [1.91, 2.86, 2.38], "Si69": [5.16, 2.37, 6.41], "Si70": [6.01, 0.01, 8.06], "Si71": [3.22, 4.07, 4.69], "Si72": [8.54, 7.73, 7.23], "Si73": [5.89, 0.03, 5.09], "Si74": [6.84, 1.52, 2.72], "Si75": [4.31, 8.19, 5.04], "Si76": [7.69, 1.59, 10.31], "Si77": [8.51, -0.06, 6.72], "Si78": [5.98, 5.63, 1.19], "Si79": [5.6, 5.83, 3.87], "Si80": [3.21, 9.35, 9.07], "Si81": [0.13, 4.29, 4.31], "Si82": [1.45, 7.29, 4.33], "Si83": [6.7, 8.83, 2.92], "Si84": [3.69, 1.57, 9.02], "Si85": [9.71, 1.98, 3.33], "Si86": [8.93, 9.93, 9.21], "Si87": [9.95, 3.58, 0.15], "Si88": [8.23, 4.39, 2.87], "Si89": [1.65, 5.39, 6.66], "Si90": [4.47, 3.08, 1.15], "Si91": [3.94, 4.32, 7.79], "Si92": [1.3, 3.11, 8.44], "Si93": [10.22, 1.64, 6.21], "Si94": [6.99, 10.07, 0.37], "Si95": [4.25, 1.71, 3.57], "Si96": [9.39, 8.5, 1.46], "Si97": [3.05, 5.73, 2.02], "Si98": [9.09, 7.19, 4.14], "Si99": [6.51, 7.19, 5.89], "Si100": [0.37, 1.46, 0.15], "Si101": [1.14, 0.17, 8.07], "Si102": [8.85, 5.76, 0.32], "Si103": [7.93, 2.86, 7.65], "Si104": [2.77, 6.66, 9.3], "Si105": [0.94, 7.31, 1.36], "Si106": [5.31, 7.75, 8.09], "Si107": [6.71, 4.64, 6.7], "Si108": [2.96, 9.94, 4.0], "Si109": [6.38, 4.36, 9.57], "Si110": [0.9, 7.96, 7.35], "Si111": [9.78, 5.19, 8.0], "Ag112": [4.62, 8.1, 0.63]}}, "gap_in_hse06_ev": 4.48, "gap_in_r2scan_ev": 3.59, "levels": [{"charges": "0/−1", "above_valence_edge_in_hse06_ev": 0.99, "below_conduction_edge_in_hse06_ev": 3.49, "above_valence_edge_in_r2scan_ev": 0.49, "notes_on_hse06": ["Here the spin changes on the atoms beside the Ag, and hardly on the Ag itself."]}, {"charges": "−1/−2", "above_valence_edge_in_hse06_ev": 1.78, "below_conduction_edge_in_hse06_ev": 2.7, "above_valence_edge_in_r2scan_ev": 1.33}, {"charges": "−2/−3", "above_valence_edge_in_hse06_ev": 2.83, "below_conduction_edge_in_hse06_ev": 1.65, "above_valence_edge_in_r2scan_ev": 2.32}], "vertical_levels": [{"from_charge": "0", "to_charge": "−1", "above_valence_edge_in_hse06_ev": 1.85, "below_conduction_edge_in_hse06_ev": 2.63}, {"from_charge": "−1", "to_charge": "0", "above_valence_edge_in_hse06_ev": 0.24, "below_conduction_edge_in_hse06_ev": 4.24}, {"from_charge": "−1", "to_charge": "−2", "above_valence_edge_in_hse06_ev": 2.57, "below_conduction_edge_in_hse06_ev": 1.9}, {"from_charge": "−2", "to_charge": "−1", "above_valence_edge_in_hse06_ev": 1.11, "below_conduction_edge_in_hse06_ev": 3.37}, {"from_charge": "−2", "to_charge": "−3", "above_valence_edge_in_hse06_ev": 3.6, "below_conduction_edge_in_hse06_ev": 0.87}, {"from_charge": "−3", "to_charge": "−2", "above_valence_edge_in_hse06_ev": 2.05, "below_conduction_edge_in_hse06_ev": 2.42}], "u_by_charge_in_hse06_ev": {"−2": 1.05}, "states_in_hse06": [{"charge": "0", "unpaired_electrons": 1, "carriers": "on or beside the defect", "lowest_of_the_charges_tried_at_fermi_levels": "below 0.99 eV", "formation_energy_in_r2scan_ev": 7.08, "bonds_of_the_added_Ag": "N at 1.99, N at 2.00, N at 2.10, N at 2.20, N at 2.52 Å", "atoms_with_most_spin": [{"atom": "N41", "spin": 0.7, "from_the_added_atom_angstrom": 2.5, "bonds": "Si at 1.73, Si at 1.73, Ag at 2.52 Å"}], "other_minima": [{"uncorrected_energy_over_this_in_hse06_ev": 0.56, "unpaired_electrons": 3, "carriers": "some trapped elsewhere in the film"}, {"uncorrected_energy_over_this_in_hse06_ev": 0.84, "unpaired_electrons": 3}, {"uncorrected_energy_over_this_in_hse06_ev": 1.07, "unpaired_electrons": 3}], "unpaired_electrons_tried_in_either_method": [1, 3], "starts": {"HSE06": 6, "r²SCAN": 16}, "largest_force_ev_per_angstrom": 0.01, "relaxed_positions_of_atoms_that_moved_over_0.15_angstrom": {"N2": [4.7, 6.37, 1.9], "N27": [3.29, 9.68, 0.22], "N39": [3.96, 5.24, 3.89], "N41": [4.57, 6.87, 9.3], "N45": [2.42, 6.87, 0.43], "Si97": [3.15, 5.58, 2.32], "Ag112": [4.14, 8.09, 1.05]}}, {"charge": "−1", "unpaired_electrons": 0, "carriers": "on or beside the defect", "lowest_of_the_charges_tried_at_fermi_levels": "above 0.99 eV and below 1.78 eV", "formation_energy_in_r2scan_ev": 7.57, "correction_included_in_hse06_ev": 0.06, "bonds_of_the_added_Ag": "N at 1.98, N at 1.99, N at 2.11, N at 2.25, N at 2.42 Å", "other_minima": [{"uncorrected_energy_over_this_in_hse06_ev": 0.24, "unpaired_electrons": 2}], "unpaired_electrons_tried_in_either_method": [0, 2], "starts": {"HSE06": 2, "r²SCAN": 15}, "largest_force_ev_per_angstrom": 0.01, "relaxed_positions_of_atoms_that_moved_over_0.15_angstrom": {"N2": [4.72, 6.37, 1.9], "N27": [3.29, 9.67, 0.24], "N41": [4.52, 6.99, 9.38], "N45": [2.41, 6.8, 0.5], "Si79": [5.57, 5.89, 3.73], "Si97": [3.12, 5.63, 2.24], "Si104": [2.91, 6.71, 9.24], "Ag112": [4.16, 8.09, 1.06]}}, {"charge": "−2", "unpaired_electrons": 1, "carriers": "on or beside the defect", "lowest_of_the_charges_tried_at_fermi_levels": "above 1.78 eV and below 2.83 eV", "formation_energy_in_r2scan_ev": 8.9, "correction_included_in_hse06_ev": 0.53, "bonds_of_the_added_Ag": "N at 2.04, N at 2.07, N at 2.17, N at 2.45, N at 2.51 Å", "atoms_with_most_spin": [{"atom": "Ag112", "spin": 0.43}, {"atom": "N45", "spin": 0.13, "from_the_added_atom_angstrom": 2.5, "bonds": "Si at 1.74, Si at 1.79, Si at 2.18, Ag at 2.51 Å"}, {"atom": "N27", "spin": 0.12, "from_the_added_atom_angstrom": 2.0, "bonds": "Si at 1.63, Si at 1.68, Ag at 2.04 Å"}, {"atom": "N14", "spin": 0.1, "from_the_added_atom_angstrom": 2.2, "bonds": "Si at 1.65, Si at 1.69, Ag at 2.17 Å"}], "unpaired_electrons_tried_in_either_method": [1], "starts": {"HSE06": 1, "r²SCAN": 14}, "largest_force_ev_per_angstrom": 0.006, "relaxed_positions_of_atoms_that_moved_over_0.15_angstrom": {"N2": [4.72, 6.32, 1.94], "N14": [6.17, 8.98, 1.35], "N27": [3.19, 9.69, 0.24], "N39": [3.91, 5.26, 3.88], "N41": [4.49, 6.98, 9.39], "N62": [2.71, 0.21, 8.66], "Si79": [5.53, 5.89, 3.69], "Si97": [3.1, 5.63, 2.2], "Ag112": [4.19, 8.13, 1.1]}}, {"charge": "−3", "unpaired_electrons": 0, "carriers": "on or beside the defect", "lowest_of_the_charges_tried_at_fermi_levels": "above 2.83 eV", "formation_energy_in_r2scan_ev": 11.22, "correction_included_in_hse06_ev": 1.42, "bonds_of_the_added_Ag": "N at 2.11, N at 2.15, N at 2.23 Å", "unpaired_electrons_tried_in_either_method": [0, 2], "starts": {"HSE06": 1, "r²SCAN": 14}, "largest_force_ev_per_angstrom": 0.019, "relaxed_positions_of_atoms_that_moved_over_0.15_angstrom": {"N2": [4.71, 6.28, 1.96], "N14": [6.27, 8.98, 1.34], "N27": [3.04, 9.7, 0.25], "N39": [3.88, 5.27, 3.9], "N41": [4.48, 6.98, 9.41], "N62": [2.73, 0.2, 8.62], "Si79": [5.5, 5.88, 3.66], "Si97": [3.07, 5.65, 2.15], "Ag112": [4.16, 8.27, 1.32]}}]}